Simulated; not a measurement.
{"formula": "Mg2TaNi3Sb3", "space_group": "Cc", "property": "band gap under pressure", "method": {"name": "r²SCAN, from cells of slightly less and more volume with the shape and atoms relaxed, at 0 K", "program": "dft", "known_error": "In our tests of r²SCAN on nine mostly stiff crystals without moments, the gap's dE/d ln V was on average 1.0 eV from the measured one and its dE/dP 7 meV per GPa, though a soft crystal's error per GPa can be many times that."}, "notes": ["The slopes leave out spin–orbit coupling, which can change them."], "caution": "Some of these results are doubtful; see the notes after them.", "structure": {"cell": {"a": 7.358, "b": 12.73, "c": 7.341, "beta": 109.46}, "sites": [["Mg", "4a", 0, 0.0835, 0], ["Mg", "4a", 0.0051, 0.2508, 0.5004], ["Ta", "4a", 0.0059, 0.4171, 0.0037], ["Ni", "4a", 0.3619, 0.4162, 0.121], ["Ni", "4a", 0.385, 0.2411, 0.6212], ["Ni", "4a", 0.3891, 0.0757, 0.1377], ["Sb", "4a", 0.2471, 0.0838, 0.7544], ["Sb", "4a", 0.2551, 0.2476, 0.2505], ["Sb", "4a", 0.2581, 0.4132, 0.7491]], "relaxed_in": "r²SCAN", "starting_structure": "a calculated one from the Open Quantum Materials Database"}, "values": {"gap_slope_with_pressure_meV_per_GPa": 6.5, "gap_slope_with_log_volume_eV": -0.72, "least_direct_gap_slope_with_log_volume_eV": 0.14, "hydrostatic_bulk_modulus_GPa": 112}, "ground_state": {"method": "r²SCAN", "program": "dft", "energy_above_hull_meV_per_atom": 0, "band_gap_eV": 0.49, "band_gap_with_spin_orbit_eV": 0.48, "magnetic_order": "none"}, "notes_on_the_results": {"notes": ["With 2% less and more volume (steps of 0.02 in ln V), and the shape and atoms relaxed, the pressure changes by +2.35 and −2.13 GPa, which is a bulk modulus of 112 GPa. Each 1% of volume changes a by 0.34%, b by 0.33% and c by 0.33%, and the angles too.", "The r²SCAN gap changes by +11 meV when squeezed and by −18 meV when stretched, so dE/d ln V is −0.72 eV and dE/dP is 6.5 meV per GPa. The two sides differ, so that slope is rough.", "The least direct gap changes by −3 meV when squeezed and by +3 meV when stretched, so its dE/d ln V is 0.14 eV and its dE/dP is −1.3 meV per GPa.", "A slope of under 1 eV in the volume is within the method's error, so even its sign is unsure.", "The remaining notes are on the crystal's structure and ground state.", "Without spin–orbit coupling, a narrow gap in r²SCAN of a compound of Sb, Te, Hg or Tl can be too wide as well as too narrow."]}, "run_times": {"this_property": ["r²SCAN relaxation in a fixed cell, 7 runs (18 atoms, 5×5×5 k-mesh): from 39 s (1 step) to 1.7 min (4 steps) on 16 vCPUs (Intel Xeon), summing to 8.1 min.", "r²SCAN single point with band energies, 3 runs (18 atoms, 80 k-points, bands at 26 k-points): 21 to 37 s each on 16 vCPUs (Intel Xeon), summing to 79 s.", "Together these used 2.5 vCPU-hours."]}}